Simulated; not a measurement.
{"formula": "NiTiVS4", "space_group": "Cm", "property": "band gap", "method": {"name": "HSE06, without phonons or spin–orbit coupling", "program": "dft", "known_error": "In our tests on 44 magnetic insulators of 3d metals, HSE06 missed the measured gap, mostly an edge of absorption, by 0.7 eV on average, and was usually too wide."}, "notes": ["Whether the gap is direct is judged in the zone of the magnetic cell, which is twice as large as the crystal's primitive cell and folds its bands.", "HSE06 can open a false gap in a magnetic chalcogenide, pnictide or intermetallic compound of V, Cr, Fe, Co or Ni that is really a metal, or make a real gap far too wide: in one of our tests three times the measured one.", "The remaining notes are on the crystal's structure and ground state.", "r²SCAN's large moments can open a gap in a chalcogenide or pnictide of Fe, Co or Ni that is really a metal, as FeSe is, though a real gap may also be over twice as wide.", "r²SCAN can choose the wrong magnetic order, or give one to a crystal that really has none."], "caution": "The crystal's structure or ground state is in some doubt; see the notes after the results.", "structure": {"cell": {"a": 12.567, "b": 3.399, "c": 5.973, "beta": 116.31}, "sites": [["Ni", "2a", 0, 0, 0], ["Ti", "2a", 0.257, 0, 0.286], ["V", "2a", 0.7379, 0, 0.7022], ["S", "2a", 0.1128, 0, 0.4362], ["S", "2a", 0.3665, 0, 0.0151], ["S", "2a", 0.6313, 0, 0.9679], ["S", "2a", 0.884, 0, 0.5468]], "relaxed_in": "r²SCAN", "starting_structure": "a calculated one from the Open Quantum Materials Database"}, "values": {"band_gap_eV": 0.73, "gap_type": "indirect", "least_direct_gap_eV": 1.06}, "ground_state": {"method": "r²SCAN", "program": "dft", "energy_above_hull_meV_per_atom": 5, "band_gap_eV": 0.1, "magnetic_order": "antiferromagnetic"}, "notes_on_the_results": {"notes": ["The remaining notes are on the crystal's structure and ground state.", "In its magnetic order, a distortion shifts atoms by up to 0.01 Å, which is averaged out in the structure that is given."]}, "run_times": {"this_property": ["HSE06 single point with band energies (14 atoms, 36 k-points, bands at 12 k-points, spin-polarised): 62 s on 16 vCPUs (Intel Xeon).", "PBEsol+U single point (14 atoms, 18 k-points, spin-polarised): 9 s on 4 vCPUs (AMD EPYC).", "HSE06 single point (14 atoms, 36 k-points, spin-polarised): 30 s on 16 vCPUs (AMD EPYC).", "Together these used 25 vCPU-minutes."]}}